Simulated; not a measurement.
{"material": "amorphous SiO₂/largely crystalline HfO₂ with an oxide layer of 75% Tc and 25% Na", "family": "dipole layers between amorphous silica and largely crystalline hafnia", "design": {"dopant": "Na", "codopant": "Tc", "share": 75}, "added_cations_1e14_per_cm2": {"Na": 1.81, "Tc": 5.44}, "method": "Learned potentials made this structure. NEP89 quenched the two films, and PET-MAD relaxed them, and then, with every mass set to 25 u, melted the middle of the stack at 5000 K, held it at 3200 K for 4.5 ps, cooled it to 1400 K in 9 ps and then to 100 K, and relaxed it. r²SCAN at 500 eV (PAW, Γ point, dipole correction) then relaxed it for up to 12 steps, towards 0.12 eV/Å. Atoms tagged 0 stayed where the potentials put them, and those tagged 2 moved as one body. The undoped stacks' and crystalline oxides' values were calculated beforehand in the DFT code, with the same PAW files. A threshold shift is the vacuum step of a blank, which is the same stack with a layer of HfO₂, less this stack's. In trials with Tc alone, no chain of bonds joined the silica to the hafnia in 8 of 11 cells. The shift of such a cell is that of two separate faces with the oxide between them, and not of a bonded gate stack.", "check_against_measurements": "This method missed its check: for six elements, differences between mean shifts were 0.32 V off, where 0.25 was allowed and predicting no change gives 0.44. That supports a large change's direction, and not its size. The other quantities are unchecked. No measured shift was compared for Na. No measured shift was compared for Tc.", "limits": "There is no silicon channel, gate metal or fixed charge, and the layer was put at the interface by hand. The potentials have no explicit long-range electrostatics. PET-MAD's energies favour large dipoles more than r²SCAN's do, so it probably exaggerates differences between layers. The slab's free faces can set its gap. The melt's height is fixed by an assumed volume for each oxide, which the added thickness mostly repeats.", "note": "This is one small glass. Its step scatters from glass to glass by 0.6 to 1.2 V, depending on the layer, so only the mean of many is a prediction. A state's shares are as the DFT code divides it among the atoms, and another division would give other shares.", "zero_of_the_shifts": "The blank only adds HfO₂ to HfO₂, which should shift nothing, yet its vacuum step lies 0.26 ± 0.05 V from that of the stack with no layer, for an unknown cause. So the zero of these shifts is unsure by about that much, and those from the blank were mostly more negative than the measured ones.", "r2SCAN": {"vacuum_step_hafnia_less_silica_eV": -1.767, "slab_gap_eV": 0.223, "highest_filled_state_shares": {"O": 0.92, "Si": 0.05, "Hf": 0.0, "Tc": 0.0, "Na": 0.02}, "lowest_empty_state_shares": {"O": 0.49, "Si": 0.0, "Hf": 0.02, "Tc": 0.48, "Na": 0.0}, "threshold_shift_V": 0.159, "largest_force_left_eV_per_angstrom": 0.917, "dopants": {"Na": {"effective_coordination_number": 4.38, "oxygen_bond_angstrom": 2.36, "share_of_its_oxygens_on_Si": 0.64, "share_of_its_oxygens_on_Hf": 0.09}, "Tc": {"effective_coordination_number": 4.03, "oxygen_bond_angstrom": 1.732, "share_of_its_oxygens_on_Si": 0.04, "share_of_its_oxygens_on_Hf": 0.5}}, "Si_O_Si_bridges": 47, "oxygens_on_one_Si": 3, "O_O_bonds": 0}, "structure_from_the_learned_potentials": {"cell_angstrom": [10.5, 10.5, 31.0], "elements": "O O O Si O Si O Si O O O Si Si O Si O Si O O Si O O O Si Si O O O Si Si O Si O Si O Si O Si O Si O O Si O Si O O O O Si O O O O O O O O O O Si O Si O Si O O O O O Si O Hf Hf O Hf O O O O O O Hf O Hf Hf O Hf O Hf O O O O O Hf Hf Hf O O Hf O Hf O O O O Hf Hf O O O Hf O O O Hf O O Hf O O O Hf O O O O O O Hf O Hf O O O Hf O O Hf O O Hf O O O O Tc O Tc Tc O O O O O O Na O O O Tc O O O Na O Tc O O O O Tc O", "tags": "111010011010001111101001000000111001010101100100101101010011110010001110222112122122121111221112111212121121212122121122212221212111212212121221111111111111111111111111111111", "positions_angstrom": [[2.547, 5.79, 9.794], [4.004, 2.048, 11.882], [4.608, 0.66, 9.757], [3.048, 6.274, 8.349], [5.955, 6.095, 9.722], [3.704, 4.766, 5.884], [3.866, 1.414, 7.394], [5.26, 1.285, 11.144], [10.458, 9.038, 11.984], [5.513, 8.206, 5.269], [6.694, 5.493, 12.084], [8.765, 9.824, 6.202], [5.03, 0.634, 8.211], [2.208, 0.648, 5.445], [1.574, 8.875, 11.723], [5.586, 10.356, 11.908], [5.668, 7.418, 8.875], [8.053, 9.82, 11.199], [8.521, 1.556, 9.684], [8.962, 6.721, 6.393], [1.652, 7.164, 11.816], [8.94, 5.704, 7.673], [10.147, 10.12, 5.357], [2.705, 6.039, 11.386], [7.987, 1.631, 8.188], [7.657, 6.452, 5.422], [0.04, 3.918, 8.83], [5.44, 9.821, 7.32], [5.764, 9.775, 5.712], [8.961, 4.293, 8.469], [2.501, 9.395, 12.861], [6.565, 9.219, 11.278], [0.635, 1.174, 9.208], [3.611, 1.467, 5.794], [2.461, 5.691, 5.281], [7.686, 6.799, 12.374], [8.666, 0.412, 7.392], [8.249, 2.746, 10.817], [1.766, 6.825, 7.528], [0.755, 10.06, 9.059], [6.324, 6.992, 7.466], [8.122, 4.14, 9.883], [3.269, 3.374, 11.272], [6.371, 1.542, 8.261], [6.106, 6.777, 5.861], [9.947, 4.243, 14.51], [8.414, 3.063, 7.539], [5.112, 5.533, 5.458], [1.816, 9.424, 10.162], [1.471, 6.856, 5.919], [6.133, 8.695, 9.775], [9.896, 9.204, 9.43], [4.819, 0.511, 5.117], [4.241, 6.515, 11.715], [8.879, 8.308, 6.798], [4.614, 4.151, 10.725], [3.632, 4.993, 7.504], [3.628, 3.132, 5.471], [2.529, 4.587, 12.145], [9.99, 2.769, 11.118], [9.286, 8.805, 10.886], [6.519, 8.022, 12.375], [1.202, 9.896, 5.864], [1.726, 8.403, 5.384], [5.422, 5.504, 11.106], [1.096, 9.805, 7.468], [4.09, 7.516, 8.547], [7.354, 10.024, 5.385], [6.602, 2.177, 11.066], [2.101, 2.935, 10.257], [0.531, 2.686, 9.86], [10.402, 6.494, 5.651], [4.23, 9.363, 25.449], [9.487, 9.358, 25.461], [5.377, 0.61, 25.883], [7.777, 9.358, 21.601], [1.657, 4.148, 22.272], [0.451, 2.358, 24.064], [6.921, 7.638, 22.285], [5.703, 5.862, 24.064], [5.373, 4.113, 25.878], [7.812, 10.174, 19.493], [4.226, 5.859, 25.448], [8.233, 2.358, 23.878], [0.79, 2.418, 21.479], [1.568, 0.61, 24.346], [0.332, 10.195, 15.324], [2.476, 2.481, 18.624], [4.821, 9.117, 18.348], [2.648, 5.861, 21.733], [0.454, 9.36, 24.066], [8.228, 5.862, 23.877], [1.388, 0.554, 22.21], [2.863, 9.165, 20.421], [4.332, 4.61, 21.667], [1.563, 7.609, 24.342], [7.974, 2.408, 21.53], [5.791, 0.156, 19.242], [7.218, 0.665, 22.311], [2.937, 0.615, 25.822], [4.102, 9.166, 21.99], [0.13, 7.604, 25.876], [6.073, 5.852, 21.697], [5.373, 7.61, 25.879], [4.408, 7.102, 21.843], [9.593, 0.909, 21.122], [8.191, 0.61, 25.839], [9.662, 0.623, 19.151], [4.228, 2.359, 25.451], [8.124, 2.392, 19.368], [2.976, 5.856, 23.859], [0.695, 6.056, 20.629], [1.564, 4.108, 24.344], [2.982, 9.371, 23.861], [5.746, 1.884, 20.408], [5.708, 9.363, 24.069], [4.479, 2.466, 21.814], [5.762, 9.441, 20.852], [2.933, 4.111, 25.817], [9.485, 2.356, 25.461], [0.448, 5.857, 24.061], [1.805, 7.745, 22.251], [8.188, 7.611, 25.834], [6.818, 4.111, 24.36], [0.13, 4.107, 25.878], [0.706, 9.842, 19.235], [2.98, 2.358, 23.86], [4.246, 0.6, 22.307], [2.934, 7.612, 25.811], [9.371, 7.249, 18.879], [0.872, 9.332, 21.28], [3.209, 6.024, 19.607], [9.482, 5.856, 25.46], [6.389, 1.43, 17.575], [8.187, 4.109, 25.834], [8.237, 9.368, 23.878], [2.923, 9.377, 18.391], [0.134, 0.607, 25.881], [9.573, 8.598, 21.329], [6.822, 0.611, 24.363], [3.533, 0.814, 18.617], [5.707, 2.36, 24.07], [6.818, 7.611, 24.361], [10.388, 6.054, 16.644], [2.908, 9.81, 16.265], [7.876, 2.552, 15.388], [8.122, 3.197, 12.561], [7.78, 2.515, 17.565], [9.613, 3.453, 21.604], [9.592, 5.929, 19.897], [1.543, 6.027, 16.82], [1.668, 1.71, 16.821], [6.702, 3.902, 22.208], [2.381, 1.246, 14.183], [2.027, 7.491, 17.687], [4.354, 3.629, 18.494], [8.145, 5.792, 20.876], [0.154, 6.58, 13.593], [8.626, 7.307, 11.053], [5.931, 5.79, 19.565], [7.42, 4.136, 17.378], [1.799, 0.48, 15.541], [8.538, 6.618, 13.653], [2.149, 6.094, 15.248], [9.687, 4.599, 18.869], [4.443, 8.577, 13.268], [9.295, 1.556, 17.305], [8.981, 2.932, 14.077], [0.649, 2.163, 19.418], [2.827, 2.561, 20.62], [4.545, 6.082, 17.156], [10.002, 1.631, 13.874], [4.501, 5.358, 18.663], [2.019, 4.526, 17.65]]}, "structure_after_r2SCAN": {"cell_angstrom": [10.5, 10.5, 31.0], "elements": "O O O Si O Si O Si O O O Si Si O Si O Si O O Si O O O Si Si O O O Si Si O Si O Si O Si O Si O Si O O Si O Si O O O O Si O O O O O O O O O O Si O Si O Si O O O O O Si O Hf Hf O Hf O O O O O O Hf O Hf Hf O Hf O Hf O O O O O Hf Hf Hf O O Hf O Hf O O O O Hf Hf O O O Hf O O O Hf O O Hf O O O Hf O O O O O O Hf O Hf O O O Hf O O Hf O O Hf O O O O Tc O Tc Tc O O O O O O Na O O O Tc O O O Na O Tc O O O O Tc O", "tags": "111010011010001111101001000000111001010101100100101101010011110010001110222112122122121111221112111212121121212122121122212221212111212212121221111111111111111111111111111111", "positions_angstrom": [[2.516, 5.821, 9.797], [4.037, 2.082, 11.827], [4.57, 0.606, 9.742], [3.048, 6.274, 8.349], [6.023, 6.108, 9.691], [3.704, 4.766, 5.884], [3.866, 1.414, 7.394], [5.24, 1.252, 11.098], [10.485, 9.02, 12.04], [5.513, 8.206, 5.269], [6.705, 5.476, 12.066], [8.765, 9.824, 6.202], [5.03, 0.634, 8.211], [2.208, 0.648, 5.445], [1.593, 8.904, 11.761], [5.598, 10.354, 11.897], [5.675, 7.429, 8.863], [8.08, 9.801, 11.21], [8.55, 1.577, 9.684], [8.962, 6.721, 6.393], [1.772, 7.235, 11.857], [8.94, 5.704, 7.673], [10.147, 10.12, 5.357], [2.768, 6.07, 11.37], [7.987, 1.631, 8.188], [7.657, 6.452, 5.422], [0.04, 3.918, 8.83], [5.44, 9.821, 7.32], [5.764, 9.775, 5.712], [8.961, 4.293, 8.469], [2.454, 9.388, 13.03], [6.58, 9.207, 11.285], [0.642, 1.184, 9.241], [3.611, 1.467, 5.794], [2.461, 5.691, 5.281], [7.693, 6.764, 12.406], [8.666, 0.412, 7.392], [8.13, 2.761, 10.757], [1.766, 6.825, 7.528], [0.788, 10.074, 9.07], [6.324, 6.992, 7.466], [8.098, 4.16, 9.859], [3.315, 3.412, 11.226], [6.371, 1.542, 8.261], [6.106, 6.777, 5.861], [10.838, 4.095, 13.405], [8.414, 3.063, 7.539], [5.112, 5.533, 5.458], [1.857, 9.511, 10.247], [1.471, 6.856, 5.919], [6.153, 8.693, 9.783], [9.962, 9.184, 9.478], [4.819, 0.511, 5.117], [4.303, 6.559, 11.628], [8.879, 8.308, 6.798], [4.64, 4.183, 10.643], [3.632, 4.993, 7.504], [3.628, 3.132, 5.471], [2.629, 4.622, 12.13], [9.995, 2.814, 11.14], [9.314, 8.788, 10.916], [6.561, 8.017, 12.391], [1.202, 9.896, 5.864], [1.726, 8.403, 5.384], [5.467, 5.515, 11.054], [1.096, 9.805, 7.468], [4.09, 7.516, 8.547], [7.354, 10.024, 5.385], [6.539, 2.173, 10.952], [2.11, 2.976, 10.255], [0.552, 2.708, 9.861], [10.402, 6.494, 5.651], [5.448, 9.178, 24.568], [10.705, 9.173, 24.58], [6.595, 0.425, 25.002], [8.932, 9.182, 20.695], [2.923, 3.947, 21.395], [1.668, 2.173, 23.184], [8.136, 7.451, 21.396], [6.92, 5.677, 23.183], [6.591, 3.928, 24.997], [8.977, 10.087, 18.586], [5.444, 5.674, 24.568], [9.451, 2.173, 22.997], [2.001, 2.247, 20.592], [2.786, 0.425, 23.466], [0.785, 10.068, 15.018], [3.543, 2.353, 17.653], [5.917, 9.03, 17.346], [3.864, 5.679, 20.856], [1.671, 9.175, 23.185], [9.446, 5.676, 22.996], [2.58, 0.371, 21.321], [4.005, 9.069, 19.451], [5.551, 4.43, 20.71], [2.78, 7.424, 23.462], [9.239, 2.27, 20.8], [6.96, -0.048, 18.339], [8.418, 0.482, 21.421], [4.154, 0.43, 24.941], [5.205, 8.978, 21.048], [1.348, 7.419, 24.995], [7.283, 5.679, 20.83], [6.59, 7.425, 24.999], [5.604, 6.929, 20.993], [10.8, 0.78, 20.219], [9.409, 0.425, 24.959], [10.813, 0.573, 18.232], [5.445, 2.174, 24.57], [9.156, 2.38, 18.672], [4.194, 5.671, 22.979], [1.875, 5.788, 19.741], [2.782, 3.923, 23.463], [4.199, 9.186, 22.98], [6.771, 1.628, 19.487], [6.926, 9.178, 23.188], [5.555, 2.243, 20.881], [6.912, 9.235, 19.93], [4.151, 3.926, 24.936], [10.702, 2.17, 24.58], [1.666, 5.672, 23.18], [3.022, 7.606, 21.32], [9.405, 7.426, 24.953], [8.036, 3.926, 23.479], [1.348, 3.922, 24.998], [1.814, 9.762, 18.32], [4.198, 2.173, 22.979], [5.454, 0.391, 21.46], [4.152, 7.427, 24.931], [10.677, 7.095, 17.97], [2.027, 9.192, 20.337], [4.348, 5.89, 18.715], [10.7, 5.671, 24.579], [7.442, 1.504, 16.818], [9.404, 3.924, 24.953], [9.454, 9.183, 22.998], [4.026, 9.341, 17.39], [1.352, 0.422, 25.0], [10.735, 8.448, 20.396], [8.04, 0.426, 23.483], [4.633, 0.738, 17.612], [6.925, 2.175, 23.189], [8.035, 7.426, 23.48], [11.632, 6.021, 15.47], [3.657, 9.616, 15.303], [8.854, 3.03, 14.972], [8.085, 3.157, 12.426], [8.756, 2.623, 16.925], [10.855, 3.323, 20.794], [10.8, 5.737, 18.948], [2.768, 5.945, 15.859], [2.559, 1.329, 16.106], [7.945, 3.763, 21.345], [2.35, 1.395, 13.515], [3.144, 7.313, 16.88], [5.436, 3.537, 17.667], [9.345, 5.619, 19.907], [0.068, 6.822, 13.538], [8.688, 7.286, 11.121], [7.066, 5.809, 18.74], [8.175, 4.215, 17.017], [2.314, 0.211, 14.689], [8.499, 6.53, 13.704], [3.629, 6.164, 14.427], [10.837, 4.439, 17.864], [4.486, 8.351, 13.401], [10.264, 1.688, 16.542], [9.624, 2.928, 13.375], [1.746, 2.114, 18.538], [3.947, 2.347, 19.67], [5.705, 5.962, 16.327], [10.225, 1.377, 13.331], [5.69, 5.249, 17.834], [3.13, 4.384, 16.615]]}, "run_times": ["melt and quench of 2 cells with the learned potential PET-MAD, 64 runs (174 atoms): 2,402 to 5,936 s each on 4 vCPUs (AMD EPYC, Intel Xeon).", "r²SCAN relaxation, 128 runs (174 atoms): 200 to 1,229 s each on 16 vCPUs (AMD EPYC, Intel Xeon).", "HSE06 single point, 3 runs (174 atoms): 1,116 to 1,695 s each on 16 vCPUs (Intel Xeon)."]}